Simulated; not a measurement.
{"formula": "Ni3InGe2", "space_group": "P6/mmm", "property": "orbital make-up of the electronic states", "method": {"name": "r²SCAN, with Löwdin's projections of the states", "program": "our DFT code", "known_error": "In our tests on 61 crystals, our DFT code and VASP agreed within 0.05 eV on a centre and 1 point on a share nine times in ten, but another choice of orbitals often changes a share by 10 to 60% of itself, and typically moves a centre by 0.1 eV, or by 0.3 for an early metal's d and 0.7 for a metal's p."}, "notes": ["Our DFT code projects the states on free atoms' orbitals, made orthogonal by Löwdin's method, and our own script averages over energy, so counts and shares are approximate.", "A shell's centre is the mean energy of the middle 80% of its filled states, over all its element's atoms, and its marks are the means around their 10% and 90% points. Its count includes its share of the bonds, so a formally empty shell has one too.", "Energies are from the Fermi level, and states are counted down to −12 eV, or −17 for In 5s, In 5p, Ge 4s and Ge 4p. A shell may have gaps between its marks, so its centre is a mean and needn't be a level. Weight in a distant band can pull a mark far out, and the centre too.", "Densities of states are of both spins, and are converged to about 5%, except beside narrow peaks and in dips. Those at the Fermi level are averaged over about 0.1 eV, so beside a steep edge they take in its tail.", "The rest of the states lies in shells that aren't named, such as most elements' outer s, or in no orbital, as between the atoms. Most metals' empty p shells aren't projected on, so their neighbours' counts and shares take in part of that weight.", "These states are calculated without spin–orbit coupling, which would split In 5p."], "structure": {"cell": {"a": 5.17, "c": 3.814}, "sites": [["Ni", "3f", 0.5, 0, 0], ["In", "1a", 0, 0, 0], ["Ge", "2d", "1/3", "2/3", 0.5]], "relaxed_in": "r²SCAN", "starting_structure": "a calculated one, made by putting other elements into a structure from the Materials Project or the Crystallography Open Database and relaxing it with the learned potential PET-OMat"}, "values": {"filled_shells": {"Ni 3d": {"electrons_per_atom": 8.9, "centre_eV": -2.43, "lower_mark_eV": -4.1, "upper_mark_eV": -1.1}, "In 5s": {"electrons_per_atom": 1.4, "centre_eV": -6.15, "lower_mark_eV": -8.0, "upper_mark_eV": -2.7}, "In 5p": {"electrons_per_atom": 2.0, "centre_eV": -3.93, "lower_mark_eV": -9.7, "upper_mark_eV": -1.3}, "Ge 4s": {"electrons_per_atom": 1.5, "centre_eV": -9.39, "lower_mark_eV": -11.7, "upper_mark_eV": -4.7}, "Ge 4p": {"electrons_per_atom": 2.9, "centre_eV": -4.27, "lower_mark_eV": -8.1, "upper_mark_eV": -1.2}}, "states_at_the_fermi_level_per_eV_per_atom": 0.27, "mean_states_per_eV_per_atom_in_ranges_from_the_fermi_level": {"−1.5 to 0 eV": 0.67, "−0.3 to 0 eV": 0.34, "0 to 0.3 eV": 0.28, "0 to 1.5 eV": 0.41}, "shares_at_the_fermi_level_percent": {"Ni 3d": 54, "Ge 4p": 27, "In 5p": 9, "Ge 4s": 4, "In 5s": 2, "the rest": 4}, "states_at_the_fermi_level_per_eV_per_atom_of_its_element": {"Ni 3d": 0.29, "In 5s": 0.038, "In 5p": 0.15, "Ge 4s": 0.029, "Ge 4p": 0.22}}, "ground_state": {"method": "r²SCAN", "program": "our DFT code", "energy_above_hull_meV_per_atom": 0, "magnetic_order": "none"}, "notes_on_the_results": {"notes": ["Within 1.5 eV of the Fermi level the density of states, per eV and atom and averaged over about 0.1 eV, is highest (1.77) at −1.45 eV. Within 1.5 eV of the Fermi level it is lowest (0.27) at +0.10 eV."]}, "run_times": {"this_property": ["Our DFT code, r²SCAN single point with density of states (6 atoms, 576 k-points, 3,825-point k-mesh for the density of states): 29 s on 4 vCPUs (AMD EPYC)."]}}